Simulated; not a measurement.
{"formula": "ScInO3", "space_group": "R-3", "property": "point defect", "of": {"defect": "Zr on Sc's site"}, "method": {"name": "r²SCAN supercell at one k-point, searched from several starting structures in PBEsol, relaxed in VASP, given its energies by single points in our DFT code, corrected for its size, and set against HSE06's band edges", "program": "VASP 6.6.1 for the supercells' structures, with our DFT code for their energies, our DFT code for the band edges and the permittivity, and pydefect 0.10.1 for the correction", "known_error": "Twenty donors' levels were 0.15 eV from measured ones on average, but the seven deeper than 0.1 eV were 0.4 off and the worst 1.4; formation energies were 0.5 eV off for Schottky and Frenkel pairs, nearly all in halides, and a like calculation of neutral oxygen vacancies was 0.8 eV off. All those tests but the oxygen vacancies' had VASP's energies for the supercells, and not our DFT code's. The cells weren't relaxed again in our DFT code, which would usually change the energies only slightly."}, "notes": ["Charges from +1 to −1 were calculated, in a supercell of 60 atoms whose images lie 9.6 Å apart. There, at one mean-value k-point, away from Γ, VASP relaxed eleven defect structures with PBEsol, and then, with r²SCAN, the best at each charge that the defect held. A relaxation stops, often at its first step in the second functional, once it is predicted to gain under 4 meV more in the first or 8 meV in the second, and that gain is counted. One that runs out of steps may have up to 50 meV left. The size correction (after Kumagai and Oba) uses a static permittivity of 14.4 to 16.0 by axis.", "The remaining notes are on the crystal's structure and ground state.", "The gap in r²SCAN is typically 20 to 30% too narrow, by our tests."], "caution": "Some of these results are doubtful; see the notes after them.", "structure": {"cell": {"a": 5.418, "c": 14.408}, "sites": [["Sc", "6c", 0, 0, 0.1455], ["In", "6c", 0, 0, 0.3579], ["O", "18f", 0.0082, 0.3029, 0.7519]], "relaxed_in": "r²SCAN", "starting_structure": "a calculated one from the Open Quantum Materials Database"}, "values": {"host_band_gap_eV": 4.88, "stable_charges": [1, 0], "further_charges_may_be_stable": true, "transition_levels": [{"charges": "+1/0", "above_valence_band_eV": null, "below_conduction_band_eV": null}], "formation_energy_with_fermi_level_at_valence_band_top_eV": {"+1": -3.15, "0": null, "-1": 6.64}, "formation_energy_with_fermi_level_in_mid_gap_eV": -0.72, "growth_for_these_energies": {"favours_the_defect": "most", "chemical_potentials_from_elements_at_0_K_eV": {"Zr": -5.09, "Sc": -5.04}, "in_equilibrium_with": ["the phases into which the crystal would decompose, in its place", "solid In₂O₃ from the Materials Project", "solid Sc₂O₃ from the Materials Project", "solid InO from Alexandria", "solid ZrO₂ from the Materials Project"]}, "unpaired_electrons": {"+1": 0, "0": 1}}, "ground_state": {"method": "r²SCAN", "program": "our DFT code", "energy_above_hull_meV_per_atom": 37, "magnetic_order": "none"}, "notes_on_the_results": {"notes": ["Aligned by the mean electrostatic potential, HSE06's valence-band top lies 0.70 eV below r²SCAN's, and its conduction-band bottom 0.27 eV above r²SCAN's, whose gap is 3.91 eV with the supercell's settings. Unless it is said below, a deep level stays put while those edges move, so its depth changes by that edge's shift.", "The formation energies and levels are from single points in our DFT code with r²SCAN, at the same k-point, on the structures that VASP relaxed: the perfect cell's and the defect's at charges of +1 and −1, and also as the trapped electron distorts it. The elements' energies are our DFT code's too, as the chemical potentials are. The structures, the spins and the orbitals that decide which states count are VASP's. So are r²SCAN's own gap and band edges above.", "It isn't known whether the defect can turn negative.", "At a charge of +1, it has 6 O at 2.05 to 2.18 Å, where Sc had 6 O at 2.07 to 2.19 Å. At a charge of 0 the defect has the localised electron. 35% of its orbital is on one In, with 24% in all on three O nearby. The In's 6 bonds to O, of 2.11 to 2.30 Å, lengthen by between 0.08 and 0.19 Å. The In moves 0.19 Å relative to those neighbours.", "These energies put the crystal 37 meV per atom above its competing phases of other formulas, so it is taken as level with them, which narrows the chemical potentials' range or fixes them.", "Where Zr has a partly filled d or f shell, its levels are less sure, since r²SCAN misplaces such a shell. At a charge of −1 the extra electrons spread widely from each of the search's usual starting structures that settled in PBEsol, whose conduction band lies too low. So four distorted starting structures were relaxed again at a k-point where that band lies 0.36 eV higher. The lowest structure that kept those electrons localised was relaxed in r²SCAN at the usual k-point, and kept them there too.", "These further numbers aren't settled. The distortion that traps the electron costs 0.93 eV, so that its light would peak at 3.80 eV.", "At a charge of 0 the electron is loosely trapped. In our tests such ones came out up to 1.1 eV deeper than in HSE06, so that charge's energy and levels aren't settled.", "These numbers aren't settled, and are only for information. With the Fermi level at the valence-band top, the formation energy came out at 1.58 eV at a charge of 0. A localised carrier's energy is from an orbital of the distorted cell without it, and moves with its band edge from r²SCAN to HSE06. Counted from the valence-band top, the runs put the level (+1/0) at 4.74 eV.", "O₂ is taken as no richer than at 1000 K and 1 bar, and all else is at 0 K. With the Fermi level less than 3.15 eV above the valence-band top its energy is below zero, so it would form until it had pushed the Fermi level back.", "Only the nearest neighbours are listed, so longer bonds may be left out. HSE06 often makes so wide a gap too narrow, by a few tenths of an eV or, in the widest, by over 2 eV, so levels may lie further from one edge or both than is given, and one just inside the true gap may be missed. The edges' error also passes into the formation energies of charged states, and of those with a shallow or localised carrier."]}, "run_times": {"this_property": ["Our DFT code, r²SCAN single point, 5 runs: from 6 s (10 atoms, 98 k-points) to 19 s (60 atoms, 1 k-point, charged cell) on 4 vCPUs (Intel Xeon), summing to 72 s.", "Our DFT code, HSE06 single point with band energies (10 atoms, 50 k-points, bands at 2 k-points): 25 s on 16 vCPUs (AMD EPYC).", "Our DFT code, r²SCAN single point with band energies, 2 runs (10 atoms, 196 k-points): 4 s (bands at 4 k-points) and 20 s (bands at 16 k-points) on 4 vCPUs.", "Our DFT code, r²SCAN DFPT Γ-point phonons, permittivity and Born charges with their ground state (10 atoms, 98 k-points, further k-points of its own for the field's response): 34 s on 4 vCPUs (Intel Xeon Platinum 8488C).", "pydefect, finite-size charge corrections, 19 runs: 2 to 4 s each on 4 vCPUs, summing to 46 s.", "Its runs, timed or not, include those on the perfect crystal, and any on an element, but not those behind its hull of competing phases."]}}